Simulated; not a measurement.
{"formula": "Mg5FeCl12", "space_group": "C2/m", "property": "magnetic ground state among collinear orders", "method": {"name": "r²SCAN+U+rVV10 (U = 2.5 eV on Fe)", "program": "dft", "known_error": "On oxides and halides with a U in our tests, it told rightly whether a magnet has a net moment or is an antiferromagnet in 158 of 184, missed measured ordered moments by 0.3 μB on average, and gave an order to 10 of 11 that really have none. Its competing phases and elements may have used any of our builds. Put on one zero, their energies agreed within 0.13 meV per atom in nine of ten, but about one magnetic run in fifty ended in another state."}, "notes": ["The moments are spins alone, and a site's is that within a sphere whose radius is about 0.4 of its atom's shortest bond.", "A label such as Cl3 counts that element's sites, in the structure's order.", "In our tests on five chlorides and bromides, the gap in r²SCAN with a U was up to 1.5 eV too narrow."], "caution": "Some of these results are doubtful; see the notes after them.", "structure": {"cell": {"a": 6.277, "b": 10.828, "c": 11.849, "beta": 79.83}, "sites": [["Mg", "2a", 0, 0, 0], ["Mg", "4g", 0, 0.3333, 0], ["Mg", "4h", 0, 0.1665, 0.5], ["Fe", "2d", 0, 0.5, 0.5], ["Cl", "4i", 0.1266, 0, 0.6175], ["Cl", "4i", 0.2941, 0, 0.1175], ["Cl", "8j", 0.1272, 0.3343, 0.6175], ["Cl", "8j", 0.2059, 0.1667, 0.8825]], "relaxed_in": "r²SCAN+U+rVV10 (U = 2.5 eV on Fe)", "starting_structure": "a guess, made by putting other elements into another crystal's structure, and relaxing or resizing it with learned potentials"}, "values": {"magnetic_order": "ferromagnetic", "kind_of_order_is_decided_in_this_method": false, "net_moment_μB_per_formula_unit": 4.0, "magnetisation_T": 0.12, "site_moments_μB": {"Fe": 3.62, "Cl3": 0.03}, "list_of_orders": [{"order": "spins opposed in half of the Fe–Fe pairs at 6.26 Å and all at 11.85 Å", "energy_meV_per_magnetic_atom": 0.0}, {"order": "spins opposed in half of the Fe–Fe pairs at 6.26 Å and none at 11.85 Å", "energy_meV_per_magnetic_atom": 0.0}, {"order": "spins opposed in none of the Fe–Fe pairs at 6.26 Å and all at 11.85 Å", "energy_meV_per_magnetic_atom": 0.0}, {"order": "parallel spins", "energy_meV_per_magnetic_atom": 0}, {"order": "spins opposed in all of the Fe–Fe pairs at 6.26 Å and all at 11.85 Å", "energy_meV_per_magnetic_atom": 0.1}]}, "ground_state": {"method": "r²SCAN+U+rVV10", "program": "dft", "energy_above_hull_meV_per_atom": 1}, "notes_on_the_results": {"notes": ["By their coarse meshes of k-points, the list's energies can be several meV off.", "The lowest orders that were compared lie within 1 meV per magnetic atom of each other, so in this method the crystal would order only below about 10 K, if at all, unless other pairs of spins couple more strongly.", "The magnetic order is undecided, since the lowest states are too close to rank with confidence. One of them has opposed spins and no net moment, and the values are for another.", "This is the lowest state found from 11 collinear starts. The list's distances and energies, per Fe, are from rougher runs with fewer k-points, on the structure relaxed from parallel spins. With the full k-points, and relaxed only where that promised a gain, the best other state lies within 0.1 meV per Fe of it. The gap depends on the order: in r²SCAN+U+rVV10 and on the same k-points, another state, with opposed spins and no net moment, has a gap that is 0.11 eV wider. The list leaves out further states, from +0.1 up.", "The electrons with a U may settle in several states, and this is the lowest that a search found in this cell."]}}